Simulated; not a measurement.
{"material": "Nb3AsTe3", "space_group": "P6_3/m (176)", "method": "Plane-wave PAW DFT in our DFT code, on a perfect, fully ordered crystal, which may really be disordered, or stable only at another pressure or temperature. The main method, r²SCAN, relaxed it at 0 K within its space group, and searched its primitive cell for a lower electronic or magnetic state. Its Fermi surface is in r²SCAN, PBEsol, LAK (the meta-GGA of Lebeda, Aschebrock and Kümmel), HSE06 and r²SCAN with spin–orbit coupling, all from that structure and any moments, with no further search. Spin–orbit coupling is left out unless it's named. The interpolated bands were cut into sheets at a row of energies, for a thermal mean at 295 K, and Chambers's formula was summed over the electrons' semiclassical orbits on them, without magnetic breakdown. Except in any section on phonons, the scattering isn't calculated. Every state is assumed to have either the same mean free path λ or the same relaxation time, whose size then cancels from the weak-field Hall coefficient. In r²SCAN with spin–orbit coupling the sheets are the program's coarser ones, since the run with the usual ones failed. The Hall tensors for assumed scattering in r²SCAN with spin–orbit coupling, at 295 K, and any bands' parts of them, come instead from further runs, in which our own code summed the weak-field limit of Chambers's formula over the sheets' triangles, with no orbits. Those sheets were cut at the usual accuracy.", "definitions": "The Hall tensor R is that of E = (R B) × J, and is negative for electrons. Its mean is a third of its trace. The Hall density is 1/|eR|, from that mean, and counts the carriers only for a single round pocket. ρλ is the resistivity times an equal path, and its mean is that of the mean conductivity. The Hall mobility is the size of the mean R over the mean resistivity, so in an anisotropic metal it mixes directions. It's left out where the anisotropy is extreme, or puts it above the mobility for every choice of axes. The ballistic conductance is per area of the named plane. x lies along a, y in the plane of a and b, and z at right angles to both.", "tests": "Our tests, as shares of a Hall tensor's largest component (or of 0.5e-10 m³/C, if that is more), for assumed scattering: in the main method, finer meshes and sheets moved about 4,000 metals' tensors at 0 K by a median 0.3%, about one in 100 by over 10%, and the worst by 56%. Our own sum over the triangles stands in for the orbits where the usual sheets failed, where ρλ differs over tenfold between directions, or where the tensors at 0 and 295 K lie very far apart. In PBEsol, VASP with BoltzTraP2 repeated 131 cells of up to 8 atoms within a median 2.5% for equal paths and 5% for equal times, though a tenth were over about 20% off, and the worst 73%. The finer settings moved the mean transverse magnetoresistance at 100 T nm by a median 0.3% of itself and up to 20%, where it's over 0.001%. HSE06's k-mesh is twice as coarse as the others', and neither it nor the phonons' meshes were tested.", "lab_check": "Our Hall coefficients missed their lab check, which was fixed beforehand for equal paths. In 15 nonmagnetic compounds at room temperature, two of them silicides and none an aluminide, the main method's differed from the measured ones by a median 59%, with one sign wrong, and 5 of 14 elements' signs were wrong too. For equal times the compounds' differed by 57%, with no sign wrong. With the phonons' own scattering they differed by 39%, with no sign wrong, in the 14 that gave a value. Most of the measurements are of films or were read off figures, and three doubtful ones were left out. Other studies of three of our worst misses, which we looked for only afterwards, differ from those used by up to tenfold and lie nearer to ours, so these figures may overstate our errors up to twofold.", "doubts": ["Some of these results are doubtful; see the notes after them."], "with_the_phonons'_scattering": "Its phonons weren't calculated, so its stability is unchecked too.", "Hall_coefficient_at_295_K_for_assumed_scattering_1e-10_m3_C": {"r²SCAN": {"equal_mean_free_paths": {"field along a": -10.4, "field along c": -26.7, "mean": -15.8}, "equal_relaxation_times": {"field along a": -23.9, "field along c": -26.4, "mean": -24.7}}, "PBEsol": {"equal_mean_free_paths": {"field along a": -16.0, "field along c": -20.2, "mean": -17.4}, "equal_relaxation_times": {"field along a": -27.0, "field along c": -20.0, "mean": -24.7}}, "LAK": {"equal_mean_free_paths": {"field along a": -8.86, "field along c": -28.3, "mean": -15.3}, "equal_relaxation_times": {"field along a": -23.1, "field along c": -25.9, "mean": -24.0}}, "HSE06": {"equal_mean_free_paths": {"field along a": -13.9, "field along c": -33.5, "mean": -20.4}, "equal_relaxation_times": {"field along a": -23.6, "field along c": -28.6, "mean": -25.3}}, "r²SCAN with spin–orbit coupling": {"equal_mean_free_paths": {"field along a": -20.6, "field along c": -23.7, "mean": -21.7}, "equal_relaxation_times": {"field along a": -29.4, "field along c": -19.1, "mean": -26.0}}}, "its_mean_for_equal_paths": {"sign": "All 5 methods with a value have it negative, though they share that assumption.", "range_across_methods_1e-10_m3_C": 6.4, "as_percent_of_their_mean_size": 35.0}, "from_that_mean": {"r²SCAN": {"sign": "as of electrons", "Hall_density_1e22_per_cm3": 0.394, "Hall_density_per_atom": 0.0963, "Hall_mobility_for_each_nm_of_path_cm2_V_s": 3.07}, "PBEsol": {"sign": "as of electrons", "Hall_density_1e22_per_cm3": 0.359, "Hall_density_per_atom": 0.0876, "Hall_mobility_for_each_nm_of_path_cm2_V_s": 3.62}, "LAK": {"sign": "as of electrons", "Hall_density_1e22_per_cm3": 0.407, "Hall_density_per_atom": 0.0993, "Hall_mobility_for_each_nm_of_path_cm2_V_s": 2.87}, "HSE06": {"sign": "as of electrons", "Hall_density_1e22_per_cm3": 0.305, "Hall_density_per_atom": 0.0746, "Hall_mobility_for_each_nm_of_path_cm2_V_s": 3.6}, "r²SCAN with spin–orbit coupling": {"sign": "as of electrons", "Hall_density_1e22_per_cm3": 0.288, "Hall_density_per_atom": 0.0704, "Hall_mobility_for_each_nm_of_path_cm2_V_s": 3.9}}, "by_band_in_r²SCAN_for_equal_paths": {"about": "The bands near the Fermi level, upwards in energy, but for those with next to no part. Two that a screw axis sticks together on a face of the zone count as one.", "bands": [{"percent_of_the_conductivity": 44.1, "part_of_the_mean_Hall_coefficient_1e-10_m3_C": 3.3}, {"percent_of_the_conductivity": 55.9, "part_of_the_mean_Hall_coefficient_1e-10_m3_C": -19.1}]}, "magnetoresistance": {"about": "The rise of the resistivity in a field, in % and to no finer than 0.001, for equal paths. It depends only on the field times the path. A mean is over fields and currents along x, y and z. These values have no lab check.", "transverse_mean": {"r²SCAN": {"100 T nm": 3.8, "1000 T nm": 100.0}, "PBEsol": {"100 T nm": 3.7, "1000 T nm": 97.0}, "LAK": {"100 T nm": 4.0, "1000 T nm": 110.0}, "HSE06": {"100 T nm": 3.4, "1000 T nm": 98.0}, "r²SCAN with spin–orbit coupling": {"100 T nm": 3.1, "1000 T nm": 91.0}}, "longitudinal_mean": {"r²SCAN": {"100 T nm": 1.7, "1000 T nm": 34.0}, "PBEsol": {"100 T nm": 1.7, "1000 T nm": 34.0}, "LAK": {"100 T nm": 1.9, "1000 T nm": 37.0}, "HSE06": {"100 T nm": 1.6, "1000 T nm": 39.0}, "r²SCAN with spin–orbit coupling": {"100 T nm": 1.5, "1000 T nm": 36.0}}, "in_r²SCAN_at_100_T_nm": {"field along x": {"current along x": 2.4, "current along y": 6.1, "current along z": 1.3}, "field along y": {"current along x": 6.1, "current along y": 2.4, "current along z": 1.3}, "field along z": {"current along x": 3.9, "current along y": 3.9, "current along z": 0.24}}}, "Fermi_surface": {"r²SCAN": {"rho_lambda_1e-16_ohm_m2": {"along a": 81.9, "along c": 29.6, "mean": 51.5}, "mean_speed_1e5_m_s": 2.79, "ballistic_conductance_1e15_S_m2": {"(0001)": 0.208, "(10-10)": 0.11, "(11-20)": 0.109, "(10-11)": 0.197}}, "PBEsol": {"rho_lambda_1e-16_ohm_m2": {"along a": 71.4, "along c": 29.1, "mean": 48.1}, "mean_speed_1e5_m_s": 2.75, "ballistic_conductance_1e15_S_m2": {"(0001)": 0.216, "(10-10)": 0.123, "(11-20)": 0.123, "(10-11)": 0.205}}, "LAK": {"rho_lambda_1e-16_ohm_m2": {"along a": 91.5, "along c": 29.2, "mean": 53.5}, "mean_speed_1e5_m_s": 2.84, "ballistic_conductance_1e15_S_m2": {"(0001)": 0.206, "(10-10)": 0.101, "(11-20)": 0.101, "(10-11)": 0.196}}, "HSE06": {"rho_lambda_1e-16_ohm_m2": {"along a": 102.0, "along c": 30.2, "mean": 56.9}, "mean_speed_1e5_m_s": 3.39, "ballistic_conductance_1e15_S_m2": {"(0001)": 0.197, "(10-10)": 0.0919, "(11-20)": 0.0917, "(10-11)": 0.186}}, "r²SCAN with spin–orbit coupling": {"rho_lambda_1e-16_ohm_m2": {"along a": 101.0, "along c": 29.1, "mean": 55.5}, "mean_speed_1e5_m_s": 2.71, "ballistic_conductance_1e15_S_m2": {"(0001)": 0.204, "(10-10)": 0.0933, "(11-20)": 0.0927, "(10-11)": 0.193}}}, "at_0_K": {"Hall_coefficient_1e-10_m3_C": {"r²SCAN": {"equal_mean_free_paths": {"field along a": -10.4, "field along c": -41.1, "mean": -20.6}, "equal_relaxation_times": {"field along a": -23.4, "field along c": -41.1, "mean": -29.3}}, "PBEsol": {"equal_mean_free_paths": {"field along a": -21.5, "field along c": -28.6, "mean": -23.8}, "equal_relaxation_times": {"field along a": -29.6, "field along c": -30.4, "mean": -29.9}}, "LAK": {"equal_mean_free_paths": {"field along a": -7.61, "field along c": -50.9, "mean": -22.0}, "equal_relaxation_times": {"field along a": -22.2, "field along c": -43.6, "mean": -29.3}}, "HSE06": {"equal_mean_free_paths": {"field along a": -17.2, "field along c": -54.5, "mean": -29.6}, "equal_relaxation_times": {"field along a": -23.0, "field along c": -46.6, "mean": -30.9}}, "r²SCAN with spin–orbit coupling": {"equal_mean_free_paths": {"field along a": -29.2, "field along c": -41.4, "mean": -33.3}, "equal_relaxation_times": {"field along a": -29.1, "field along c": -31.1, "mean": -29.7}}}, "largest_change_of_a_component_with_finer_meshes_and_sheets_in_r²SCAN": {"equal_mean_free_paths": {"1e-10_m3_C": 0.18, "percent_of_the_largest_component": 0.4}, "equal_relaxation_times": {"1e-10_m3_C": 0.054, "percent_of_the_largest_component": 0.1}}}, "copper_calculated_likewise": {"Hall_coefficient_at_295_K_1e-10_m3_C": {"with_the_phonons'_scattering": {"r²SCAN": -0.399, "PBEsol": -0.389, "RPBE": -0.477}, "equal_mean_free_paths": {"r²SCAN": -0.357, "PBEsol": -0.358, "LAK": -0.35, "HSE06": -0.375}, "equal_relaxation_times": {"r²SCAN": -0.452, "PBEsol": -0.453, "LAK": -0.444, "HSE06": -0.472}}, "transverse_magnetoresistance_at_100_T_nm_percent": {"r²SCAN": 0.027, "PBEsol": 0.027, "LAK": 0.027, "HSE06": 0.028}}, "structure_in_r²SCAN": {"conventional_cell": {"lengths_A": [10.4872, 10.4872, 3.5904], "angles_deg": [90.0, 90.0, 120.0]}, "primitive_vectors_A": [[10.4872, 0.0, 0.0], [-5.2436, 9.0821, 0.0], [0.0, 0.0, 3.5904]], "fractional_sites": [["Nb", 0.5042, 0.126, 0.25], ["Nb", 0.874, 0.3783, 0.25], ["Nb", 0.6217, 0.4958, 0.25], ["Nb", 0.4958, 0.874, 0.75], ["Nb", 0.126, 0.6217, 0.75], ["Nb", 0.3783, 0.5042, 0.75], ["As", 0.3333, 0.6667, 0.25], ["As", 0.6667, 0.3333, 0.75], ["Te", 0.3306, 0.2792, 0.25], ["Te", 0.7208, 0.0514, 0.25], ["Te", 0.9486, 0.6694, 0.25], ["Te", 0.6694, 0.7208, 0.75], ["Te", 0.2792, 0.9486, 0.75], ["Te", 0.0514, 0.3306, 0.75]]}, "notes_on_the_results": {"doubts": ["In r²SCAN its ρλ differs 2.8-fold between directions, so a polycrystal's Hall coefficient can lie far from this mean."]}, "run_times": ["r²SCAN relaxation of the crystal, with a search for lower electronic states, in our DFT code (14 atoms): 98 s on 32 vCPUs (AMD EPYC).", "r²SCAN Fermi sheets at 295 K, with their orbits in a magnetic field, in our DFT code (14 atoms): 212 s on 16 vCPUs (AMD EPYC).", "r²SCAN Fermi sheets at 0 K, with their orbits in a magnetic field, in our DFT code, 2 runs (14 atoms): 87 to 118 s each on 16 vCPUs (AMD EPYC 9755, Intel Xeon).", "PBEsol Fermi sheets at 295 K, with their orbits in a magnetic field, in our DFT code (14 atoms): 254 s on 16 vCPUs (Intel Xeon).", "PBEsol Fermi sheets at 0 K, with their orbits in a magnetic field, in our DFT code (14 atoms): 77 s on 16 vCPUs (Intel Xeon).", "LAK Fermi sheets at 295 K, with their orbits in a magnetic field, in our DFT code (14 atoms): 188 s on 16 vCPUs (AMD EPYC).", "LAK Fermi sheets at 0 K, with their orbits in a magnetic field, in our DFT code (14 atoms): 46 s on 16 vCPUs (Intel Xeon).", "HSE06 Fermi sheets at 295 K, with their orbits in a magnetic field, in our DFT code (14 atoms): 251 s on 16 vCPUs (Intel Xeon).", "HSE06 Fermi sheets at 0 K, with their orbits in a magnetic field, in our DFT code (14 atoms): 134 s on 16 vCPUs (Intel Xeon).", "r²SCAN with spin–orbit coupling Fermi sheets at 295 K, with their orbits in a magnetic field, in our DFT code, in which at least one calculation stopped for want of memory: 171 s on 16 vCPUs (Intel Xeon).", "r²SCAN with spin–orbit coupling Fermi sheets at 295 K, with their orbits in a magnetic field, in our DFT code (14 atoms): 109 s on 16 vCPUs (Intel Xeon).", "r²SCAN with spin–orbit coupling Fermi sheets at 0 K, with their orbits in a magnetic field, in our DFT code (14 atoms): 119 s on 16 vCPUs (AMD EPYC).", "r²SCAN with spin–orbit coupling Fermi sheets at 295 K, for the sum over their triangles, in our DFT code (14 atoms): 763 s on 16 vCPUs (Intel Xeon)."]}